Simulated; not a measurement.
{"formula": "YBO2Se", "space_group": "Cmc2_1", "property": "band gap's change with temperature", "method": {"name": "the non-adiabatic theory of Allen, Heine and Cardona, with r²SCAN's electrons and harmonic phonons from displaced atoms in a supercell", "program": "VASP 6.6.1, with our DFT code for the Born charges, the electronic permittivity and the expansion's effect on the gap; UPET 0.3.1 for the learned potentials; phonopy 4.13.0 to test the phonons; and our own scripts for the force constants, the longest polar waves, Fröhlich's estimate and the expansion", "known_error": "In our tests on tetrahedral group IV, III–V and II–VI semiconductors, 12 slopes near 300 K were typically 12% off measurement, mostly too gentle, and 15 zero-point shifts 40% off (most against the values in Miglio et al., arXiv:2011.12765), mostly too large in size, but other crystals may err far more: in LiH the method missed nearly all of the gap's measured fall from 0 to 300 K."}, "notes": ["The thermal expansion is by the quasi-harmonic approximation to first order, in the learned potential PET-OMAD, on a structure that the potential relaxed and DFT didn't. Its strains are put on the cell that is given, and DFT gives their effect on the gap.", "The phonons were calculated in one supercell, of 80 atoms and with one wave vector for its electrons, and interpolated to a mesh of 14×14×20, with a correction for longer polar waves.", "A broadening of the levels by 20 meV leaves the polar phonons' part of the slope unsure by about 20%, and usually too steep.", "The interpolation has the atoms' dipoles but not their quadrupoles, which overstates the piezoelectric coupling to sound, and can steepen the gap's fall by a few hundredths of a meV/K.", "Each shift, and each change of the cell, is from the static crystal, whose atoms are at rest. A band edge's shift is positive upward in energy. The edges' wave vectors are the ground state's, and a real or warm crystal may order its valleys otherwise. Excitons, spin–orbit coupling and the phonons' anharmonicity are left out.", "Fröhlich's binding, αħω, is what the field of the polar phonons alone would give a carrier at its band edge, and is only for comparison. Its mass is the square of the mean of √m over directions and over the edge's bands, a polar phonon's energy from the edge.", "A band edge's k is in the reciprocal vectors of the cell that is given.", "The remaining notes are on the crystal's structure and ground state.", "The gap in r²SCAN is typically 20 to 30% too narrow, by our tests."], "caution": "Some of these results are doubtful; see the notes after them.", "values": {"slope_at_300_K_meV_per_K": null, "zero_point_shift_meV": null, "shift_at_300_K_meV": null}, "structure": {"cell": {"a": 5.635, "b": 16.49, "c": 4.18}, "sites": [["Y", "4a", 0, 0.1805, 0], ["B", "4a", 0, 0.0403, 0.4118], ["O", "4a", 0, 0.0315, 0.0808], ["O", "4a", 0, 0.116, 0.5155], ["Se", "4a", 0, 0.31, 0.5076]], "relaxed_in": "r²SCAN", "starting_structure": "a calculated one from the Open Quantum Materials Database"}, "ground_state": {"method": "r²SCAN", "program": "our DFT code", "energy_above_hull_meV_per_atom": 0, "band_gap_eV": 2.77, "magnetic_order": "none"}, "notes_on_the_results": {"notes": ["No value is given.", "In r²SCAN a phonon branch is imaginary or nearly so between the wave vectors that were calculated.", "Either the crystal is close to a distortion or the interpolation fails, and harmonic averages can't be trusted.", "The run's numbers follow all the same, and may be far off.", "At a fixed lattice, zero-point motion moves the valence edge (at Γ) by +130 meV and the conduction edge (at the zone-boundary point k = (0, 0, 0.5)) by −139, and so the gap by −269.", "At 300 K these are +209, −213 and −422 meV.", "For comparison, the long-range field of polar phonons alone would bind a hole by 129 meV (α = 2.8, with ⟨√m⟩² = 1.1 electron masses), and an electron by 138 meV (α = 3.2, with ⟨√m⟩² = 1.3 electron masses).", "That is Fröhlich's αħω, with ε∞ = 3.9, ε₀ = 9.3 and a mean polar phonon of 43 meV.", "The phonons' mean energy is 56 meV.", "The atoms' root mean square displacements along one axis at 0 and 300 K are, in pm: B 5.8 and 11.1; O 6.5 and 12.8; Se 4.3 and 10.1; Y 3.8 and 9.0.", "The expansion changes the volume by +0.63% at 0 K and +1.10% at 300 K, by which temperature it has changed a by +0.93%, b by +0.58% and c by −0.42%.", "That would move the gap by +11 meV at 0 K and −22 meV at 300 K, with a slope of −0.125 meV/K.", "A second learned potential, PET-MAD, gives its own expansion, likewise of a structure that it relaxed, which moves the gap by +28 meV at 0 K and +48 meV at 300 K, with a slope of +0.095 meV/K.", "The two potentials differ too much for either to be trusted.", "At a fixed lattice, the gap changes by −0.770 meV/K near 300 K.", "With that expansion, which is itself unsure, the gap's shifts at 0 and 300 K would be −258 and −444 meV, with a slope of −0.894 meV/K.", "None of these shifts is settled.", "Halving that mesh moves the shifts at 0 and 300 K by 25 and 1 meV, and the slope by 0.13 meV/K, so they are rough.", "Some phonons come out imaginary or next to zero from the interpolation, and the imaginary ones are left out.", "A second run, in a supercell of 160 atoms, didn't finish.", "In VASP's runs for the vibrations, the gap between the wave vectors of the ground state's edges is 2.78 eV before any shift."]}, "run_times": {"this_property": ["Our DFT code, r²SCAN single point, 8 runs (10 atoms): from 8 s (48 k-points) to 18 s (224 k-points) on 4 vCPUs (AMD EPYC), summing to 2.1 min.", "Our DFT code, r²SCAN DFPT permittivity and Born charges with their ground state (10 atoms, 48 k-points, further k-points of its own for the field's response): 17 s on 16 vCPUs (AMD EPYC).", "The learned potential PET-OMAD, relaxation, and quasi-harmonic phonons in supercells (10-atom unit cell): 1.8 min on 4 vCPUs (AMD EPYC).", "Our DFT code, r²SCAN single point with band energies, 7 runs (10 atoms, 48 k-points, bands at 59 k-points): 18 to 21 s each on 4 vCPUs (AMD EPYC), summing to 2.2 min.", "The learned potential PET-MAD, relaxation, and quasi-harmonic phonons in supercells (10-atom unit cell): 2.2 min on 4 vCPUs (AMD EPYC)."]}}